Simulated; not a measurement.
{"material": "amorphous Hf₈₅Al₁₅ oxynitride with 35% N", "family": "amorphous high-κ oxides", "design": {"base": "Hf", "second": "Al", "second_percent": 15, "third": null, "third_percent": 0, "fourth": null, "fourth_percent": 0, "nitrogen": 35}, "nominal_atomic_percent": {"Al": 5.69, "Hf": 32.22, "N": 21.73, "O": 40.36}, "method": "One cell of this glass, which learned potentials quenched from the melt and DFT then relaxed. One cell's values scatter about the glass's. Springs kept the hot anions from pairing. So fast a quench leaves more disorder than a real glass has, and the composition may really crystallise or unmix. VASP then calculated the cells in r²SCAN+rVV10 at one k-point, without spin. A cell counts as relaxed if no force is over 0.15 eV/Å. A learned potential proposes how the ions follow a strain or a field, and directions in which it slides are pinned. That can leave one cell's modulus a fifth too high. The moduli are Voigt's averages, an upper bound. Neighbours are counted within 1.32 times the cation's usual distance to its three nearest anions, and their means are over the cations. The mean bond length averages each kind of bond's median. The formation energy is from the elements' crystals and molecules, whose runs had their own cutoff and k-meshes, with no correction. The electrons' responses are plain r²SCAN's. The spectrum is of independent electrons on a finer mesh, with the empty bands raised by HSE06's shift. Tauc's line is fitted where α is 30,000 to 200,000 per cm, and no gap is given where it ends well below the cells' lowest transitions. The index is at 633 nm, from ε∞ in a finite field, with that spectrum's dispersion.", "check_against_measurements": {"summary": "Against measurements on dense films and bulk glasses of oxides and oxynitrides, this method's mean error, and its root-mean-square error in a change, were: density 1% low and 5% (45 cases); Young's modulus 18% low and 21% (29 cases); index 1% high and 3% (34 cases); dielectric constant κ 3% low and 37% (76 cases); Tauc gap 13% low and 23% (31 cases, and 1 with no value). Over amorphous materials of all sorts, they were 1% high and 2% for 50 bond lengths, and 1% high and 13% for 53 coordination numbers. No formation energy or thermal conductivity was compared.", "properties": {"density": {"bar": "met", "least_change_taken_as_resolved": "12%"}, "Young's modulus": {"bar": "missed, with an error in a change of 21% (23% among films), against a bar of 11% and 64% for predicting no change", "least_change_taken_as_resolved": "26%"}, "refractive index": {"bar": "missed, with an error in a change of 4.1% among films, against a bar of 3.5% and 19% for predicting no change", "least_change_taken_as_resolved": "7%"}, "dielectric constant κ": {"bar": "missed, with an error in a change of 37% (45% among films), against a bar of 15% and 90% for predicting no change", "least_change_taken_as_resolved": "57%"}, "Tauc gap": {"bar": "missed, with an error in a change of 23%, against a bar of 9% and 39% for predicting no change", "least_change_taken_as_resolved": "26%"}, "mean bond length": {"bar": "missed, with an error in a change of 2.7% among films, against a bar of 2% and 22% for predicting no change", "least_change_taken_as_resolved": "4%"}, "mean coordination number": {"bar": "missed, with an error in a change of 13% (15% among films), against a bar of 10% and 69% for predicting no change", "least_change_taken_as_resolved": "17%"}}}, "atoms_in_the_cell": {"Al": 5, "Hf": 32, "N": 21, "O": 40}, "density_g_per_cm3": 9.1, "youngs_modulus_gpa": 145.458, "mean_coordination": 5.703, "mean_bond_length_angstrom": 2.093, "formation_energy_ev_per_atom": -2.918, "static_dielectric_constant": 22.943, "refractive_index": 2.29, "tauc_gap_ev": 3.749, "bulk_modulus_gpa": 117.735, "shear_modulus_gpa": 56.201, "electronic_dielectric_constant": 4.991, "hse06_gap_between_levels_at_gamma_ev": 3.866, "failures": [], "structure_from_the_learned_potential": {"cubic_cell_side_angstrom": 10.774, "positions_angstrom": {"Al": [[3.206, 5.077, 5.191], [4.629, 8.927, 1.778], [6.305, 8.325, 10.146], [9.763, 9.43, 4.004], [6.273, 6.142, 1.579]], "Hf": [[0.918, 4.649, 0.163], [6.51, 4.026, 9.728], [5.843, 3.981, 4.28], [3.631, 3.318, 8.248], [3.646, 8.851, 9.0], [9.301, 9.906, 9.814], [5.177, 6.719, 7.085], [8.876, 3.876, 7.379], [0.437, 6.093, 4.814], [8.12, 6.063, 4.629], [8.879, 4.05, 2.159], [2.753, 1.835, 5.193], [7.68, 1.046, 5.579], [5.423, 0.972, 3.326], [9.162, 2.342, 10.179], [1.433, 5.696, 7.851], [3.817, 5.951, 10.201], [1.818, 10.274, 3.459], [3.265, 1.133, 0.086], [1.566, 9.0, 0.535], [0.305, 1.483, 1.742], [10.724, 3.006, 4.67], [6.503, 0.828, 9.244], [2.401, 8.526, 6.107], [9.083, 6.567, 9.917], [2.75, 3.585, 2.696], [6.907, 8.981, 4.405], [9.834, 7.397, 1.94], [2.913, 6.748, 2.784], [9.859, 8.772, 6.863], [4.69, 10.721, 6.662], [0.783, 1.134, 8.151]], "N": [[2.569, 7.586, 10.303], [2.396, 5.323, 1.391], [1.435, 1.727, 3.542], [7.038, 5.203, 2.981], [9.758, 4.898, 3.915], [6.907, 2.217, 3.982], [5.964, 10.69, 5.046], [2.543, 6.794, 4.89], [10.258, 8.459, 0.226], [7.676, 2.666, 8.66], [8.648, 9.982, 5.339], [5.258, 7.358, 9.038], [1.656, 4.246, 4.344], [9.637, 5.677, 0.974], [10.384, 3.205, 0.823], [2.42, 4.657, 9.41], [3.16, 10.618, 4.976], [2.83, 8.806, 2.313], [10.194, 10.401, 8.042], [4.207, 2.59, 3.878], [8.518, 8.121, 3.312]], "O": [[2.639, 4.349, 6.789], [0.719, 7.117, 2.966], [10.565, 10.286, 2.685], [9.653, 2.283, 3.097], [4.772, 10.619, 8.752], [2.447, 1.881, 9.066], [10.763, 5.659, 9.299], [10.718, 4.845, 6.593], [7.275, 9.594, 9.44], [0.623, 9.231, 4.931], [2.16, 2.648, 0.927], [10.596, 0.733, 10.51], [5.078, 2.395, 9.698], [2.437, 10.221, 10.022], [1.029, 1.878, 6.311], [0.791, 7.605, 7.057], [1.926, 0.2, 1.452], [5.883, 9.643, 2.749], [2.518, 9.958, 7.527], [8.083, 0.718, 10.603], [7.71, 3.469, 0.517], [4.072, 5.064, 3.469], [4.91, 5.058, 5.822], [6.657, 0.702, 7.28], [6.615, 7.335, 5.543], [7.976, 5.268, 8.839], [5.002, 4.841, 8.522], [4.07, 1.919, 6.787], [9.568, 7.118, 5.577], [10.377, 2.763, 8.554], [4.716, 0.985, 1.4], [9.178, 2.438, 5.982], [7.289, 7.181, 0.38], [4.534, 8.643, 6.598], [5.428, 5.097, 0.421], [4.945, 9.197, 0.101], [7.559, 4.63, 5.912], [3.119, 6.961, 7.595], [9.039, 8.01, 8.495], [4.9, 7.176, 2.035]]}}, "structure_relaxed_by_dft": {"cubic_cell_side_angstrom": 10.736, "positions_angstrom": {"Al": [[3.208, 5.077, 5.158], [4.577, 8.898, 1.765], [6.245, 8.315, 10.151], [9.755, 9.333, 3.972], [6.25, 6.118, 1.559]], "Hf": [[0.863, 4.583, 0.145], [6.493, 4.02, 9.685], [5.866, 4.008, 4.293], [3.638, 3.349, 8.22], [3.592, 8.846, 8.982], [9.213, 9.831, 9.775], [5.151, 6.697, 7.129], [8.894, 3.84, 7.391], [0.445, 6.051, 4.782], [8.098, 6.056, 4.635], [8.784, 3.912, 2.205], [2.788, 1.847, 5.201], [7.711, 1.041, 5.563], [5.52, 1.052, 3.215], [9.156, 2.279, 10.128], [1.429, 5.682, 7.816], [3.761, 5.943, 10.272], [1.845, 10.247, 3.482], [3.27, 1.136, 0.033], [1.494, 9.017, 0.569], [0.332, 1.425, 1.735], [10.72, 2.967, 4.675], [6.458, 0.83, 9.229], [2.38, 8.52, 6.114], [9.052, 6.531, 9.86], [2.783, 3.534, 2.661], [6.879, 8.963, 4.37], [9.748, 7.297, 1.912], [2.877, 6.716, 2.769], [9.828, 8.765, 6.833], [4.761, 10.722, 6.615], [0.889, 0.961, 8.095]], "N": [[2.523, 7.605, 10.308], [2.383, 5.28, 1.359], [1.494, 1.709, 3.524], [7.025, 5.229, 2.971], [9.706, 4.857, 3.898], [7.005, 2.292, 3.877], [5.988, 0.001, 4.971], [2.514, 6.787, 4.885], [10.18, 8.355, 0.207], [7.656, 2.628, 8.623], [8.631, 9.951, 5.274], [5.18, 7.345, 9.077], [1.685, 4.22, 4.307], [9.597, 5.573, 0.934], [10.319, 3.131, 0.866], [2.418, 4.668, 9.377], [3.152, 10.574, 5.027], [2.816, 8.773, 2.341], [10.037, 10.424, 8.006], [4.265, 2.581, 3.863], [8.465, 8.051, 3.321]], "O": [[2.628, 4.344, 6.744], [0.702, 7.064, 2.924], [10.591, 10.155, 2.636], [9.662, 2.193, 3.127], [4.673, 10.656, 8.722], [2.447, 1.914, 9.027], [10.702, 5.607, 9.226], [10.693, 4.817, 6.54], [7.188, 9.557, 9.391], [0.626, 9.203, 4.942], [2.13, 2.636, 0.892], [10.565, 0.628, 10.519], [5.055, 2.434, 9.627], [2.344, 10.213, 9.965], [1.041, 1.836, 6.29], [0.771, 7.586, 7.067], [2.017, 0.203, 1.472], [5.839, 9.612, 2.72], [2.259, 9.991, 7.528], [8.031, 0.688, 10.584], [7.673, 3.415, 0.501], [4.074, 5.061, 3.451], [4.882, 5.075, 5.826], [6.686, 0.635, 7.267], [6.567, 7.361, 5.58], [7.93, 5.253, 8.767], [4.999, 4.875, 8.48], [4.121, 1.946, 6.758], [9.563, 7.12, 5.523], [10.381, 2.732, 8.545], [4.776, 1.114, 1.314], [9.161, 2.445, 5.963], [7.268, 7.169, 0.396], [4.472, 8.692, 6.698], [5.415, 5.034, 0.435], [4.883, 9.248, 0.1], [7.501, 4.592, 5.882], [3.096, 6.982, 7.572], [8.982, 8.004, 8.457], [4.826, 7.132, 1.91]]}}, "run_times": ["melt and quench on the learned potential PET-MAD-S 1.6 (with VASP's single points, to correct its pressure), 6 runs (98 to 103 atoms): 5,879 to 8,715 s each on 4 vCPUs (AMD EPYC).", "r²SCAN+rVV10 relaxation in VASP, 6 runs (98 to 103 atoms): 468 to 724 s each on 16 vCPUs (AMD EPYC).", "r²SCAN response to a field in VASP, 4 runs (98 to 103 atoms): 779 to 2,021 s each on 16 vCPUs (AMD EPYC, Intel Xeon).", "r²SCAN+rVV10 force constants in VASP, 4 runs (98 to 103 atoms): 661 to 1,135 s each on 16 vCPUs (AMD EPYC).", "r²SCAN+rVV10 elastic constants in VASP, 6 runs (98 to 103 atoms): 848 to 2,129 s each on 16 vCPUs (AMD EPYC, Intel Xeon).", "HSE06 levels in VASP, 4 runs (98 to 103 atoms): 196 to 265 s each on 16 vCPUs (AMD EPYC, Intel Xeon).", "r²SCAN optical spectrum in VASP, 4 runs (98 to 103 atoms): 511 to 925 s each on 16 vCPUs (AMD EPYC, Intel Xeon)."]}